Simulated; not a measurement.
{"formula": "ScMo", "space_group": "P4/nmm", "property": "orbital make-up of the electronic states", "method": {"name": "r²SCAN, with Löwdin's projections of the states", "program": "our DFT code", "known_error": "In our tests on 61 crystals, our DFT code and VASP agreed within 0.05 eV on a centre and 1 point on a share nine times in ten, but another choice of orbitals often changes a share by 10 to 60% of itself, and typically moves a centre by 0.1 eV, or by 0.3 for an early metal's d and 0.7 for a metal's p."}, "notes": ["Our DFT code projects the states on free atoms' orbitals, made orthogonal by Löwdin's method, and our own script averages over energy, so counts and shares are approximate.", "A shell's centre is the mean energy of the middle 80% of its filled states, over all its element's atoms, and its marks are the means around their 10% and 90% points. Its count includes its share of the bonds, so a formally empty shell has one too.", "Energies are from the Fermi level, and states are counted down to −17 eV. A shell may have gaps between its marks, so its centre is a mean and needn't be a level. Weight in a distant band can pull a mark far out, and the centre too.", "Densities of states are of both spins, and are converged to about 5%, except beside narrow peaks and in dips. Those at the Fermi level are averaged over about 0.1 eV, so beside a steep edge they take in its tail.", "The rest of the states lies in shells that aren't named, such as most elements' outer s, or in no orbital, as between the atoms. Most metals' empty p shells aren't projected on, so their neighbours' counts and shares take in part of that weight.", "The d shell of Sc is wide enough to take in part of the neighbours' states, so its weight in the filled states and at the Fermi level can be too high."], "structure": {"origin_choice": 2, "cell": {"a": 3.218, "c": 7.548}, "sites": [["Sc", "2c", 0.25, 0.25, 0.1739], ["Mo", "2c", 0.25, 0.25, 0.5921]], "relaxed_in": "r²SCAN", "starting_structure": "a calculated one from the Alexandria database"}, "values": {"filled_shells": {"Sc 3d": {"electrons_per_atom": 1.8, "centre_eV": -1.31, "lower_mark_eV": -3.0, "upper_mark_eV": -0.3}, "Mo 4d": {"electrons_per_atom": 5.4, "centre_eV": -2.04, "lower_mark_eV": -3.6, "upper_mark_eV": -0.6}}, "states_at_the_fermi_level_per_eV_per_atom": 0.68, "mean_states_per_eV_per_atom_in_ranges_from_the_fermi_level": {"−1.5 to 0 eV": 1.1, "−0.3 to 0 eV": 0.87, "0 to 0.3 eV": 0.64, "0 to 1.5 eV": 1.01}, "shares_at_the_fermi_level_percent": {"Sc 3d": 45, "Mo 4d": 36, "the rest": 19}, "states_at_the_fermi_level_per_eV_per_atom_of_its_element": {"Sc 3d": 0.61, "Mo 4d": 0.49}}, "ground_state": {"method": "r²SCAN", "program": "our DFT code", "energy_above_hull_meV_per_atom": 19, "magnetic_order": "none"}, "notes_on_the_results": {"notes": ["Within 1.5 eV of the Fermi level the density of states, per eV and atom and averaged over about 0.1 eV, is highest (1.99) at +0.80 eV. It stays above half of that from +0.63 to +1.18 eV. Within 1.5 eV of the Fermi level it is lowest (0.47) at +0.35 eV."]}, "run_times": {"this_property": ["Our DFT code, r²SCAN single point with density of states (4 atoms, 605 k-points, 3,600-point k-mesh for the density of states): 18 s on 4 vCPUs (AMD EPYC)."]}}